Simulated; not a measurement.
{"formula": "Sr2AmTaO6", "space_group": "P2_1/c", "property": "band gap", "method": {"name": "HSE06, without phonons or spin–orbit coupling", "program": "our DFT code", "known_error": "We have no test on such magnets, and in our tests on four magnetic dioxides of actinides HSE06 missed the measured gap by 0.3 eV on average."}, "notes": ["The least direct gap is taken within one spin.", "With americium this gap may depend on the code: in our one test, of its diiodide, VASP's was 0.4 eV narrower than our DFT code's.", "HSE06 with spin–orbit coupling isn't set up here for magnets.", "Spin–orbit coupling, which is left out, splits a partly filled f shell, and may change this gap markedly.", "Coordinates of k are in the reciprocal axes of the conventional cell.", "The remaining notes are on the crystal's structure and ground state.", "Rough estimates, from structures that learned potentials relaxed, put some other structures of this formula higher, and DFT didn't calculate them.", "Nearly all the compounds of Am from which the hull is built are copies of like elements' compounds, so a missing competing phase is likelier than usual.", "A partly filled 5f shell has several states in r²SCAN, and a calculation can end in one that is up to 0.1 eV per atom above the lowest, with another gap and another ranking of the magnetic orders. In our tests against measurement, r²SCAN bound trivalent americium too weakly, by about 0.8 eV for each Am atom, and tetravalent by 0.4. So it can make americium divalent where it really isn't.", "The ground state's moments on americium are the spins alone, without the orbital moments that spin–orbit coupling brings. In trivalent americium, the usual kind, the orbital moment cancels the spin, so americium may really have no moment.", "r²SCAN puts the filled 5f levels of americium too high and the empty ones too low, so the real gap may be much wider than r²SCAN's, as it was by 1.5 to 2 eV in our tests of three dioxides.", "The ground state's two gaps alone don't show whether spin–orbit coupling has inverted the bands.", "r²SCAN can choose the wrong magnetic order, or give one to a crystal that really has none."], "caution": "The crystal's structure or ground state is in some doubt; see the notes after the results.", "values": {"band_gap_eV": 3.0, "gap_type": "indirect", "valence_top_at": "Γ", "conduction_bottom_at": "zone-boundary point k = (0.5, 0, 0)", "least_direct_gap_eV": 3.14, "least_direct_gap_at": "zone-boundary point k = (0.5, 0, 0)", "band_gap_with_spin_orbit_eV": null}, "structure": {"cell": {"a": 5.879, "b": 5.986, "c": 10.159, "beta": 125.04}, "sites": [["Sr", "4e", 0.2593, 0.0419, 0.7485], ["Am", "2a", 0, 0, 0], ["Ta", "2d", 0.5, 0, 0.5], ["O", "4e", 0.1772, 0.0383, 0.2704], ["O", "4e", 0.2718, 0.6911, 0.0436], ["O", "4e", 0.3718, 0.2292, 0.0567]], "relaxed_in": "r²SCAN", "starting_structure": "a guess, made by putting other elements into another crystal's structure, with its cell estimated from like compounds, by learned potentials and a fit to DFT's volumes"}, "ground_state": {"method": "r²SCAN", "program": "our DFT code", "energy_above_hull_meV_per_atom": 4, "band_gap_eV": 0.51, "band_gap_with_spin_orbit_eV": 0.35, "magnetic_order": "ferromagnetic", "kind_of_order_is_decided_in_this_method": false}, "notes_on_the_results": {"notes": ["Both edges belong to the majority spin.", "The remaining notes are on the crystal's structure and ground state.", "The magnetic order is undecided, since the lowest states are too close to rank with confidence.", "The gap depends on the order: in r²SCAN and on the same k-points, another state, with opposed spins and no net moment, has a gap that is 0.07 eV wider."]}, "run_times": {"this_property": ["Our DFT code, HSE06 single point with band energies, 2 runs (20 atoms, 24 k-points, bands at 5 k-points, spin-polarised): 8.7 to 10 min each on 16 vCPUs (Intel Xeon).", "Our DFT code, PBEsol+U single point, 2 runs (20 atoms, 8 k-points, spin-polarised): 27 to 57 s each on 4 vCPUs (Intel Xeon).", "Our DFT code, PBEsol+U search for the lowest filling of the orbitals (20 atoms, 8 k-points, spin-polarised, light settings): 1.9 min on 4 vCPUs (Intel Xeon).", "Together these used 5.3 vCPU-hours."]}}